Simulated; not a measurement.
{"formula": "Ba5Mg4Ga4", "space_group": "I4/m", "property": "relaxed structure and formation energy", "method": {"name": "r²SCAN", "program": "dft", "known_error": "On alloys and other crystals with few anions or none in our tests, it missed measured formation enthalpies by 0.05 eV per atom and volumes by 1.5% on average. Its competing phases and elements may have used any of our builds. Put on one zero, their energies agreed within 0.13 meV per atom in nine of ten, but about one magnetic run in fifty ended in another state."}, "notes": ["A learned potential took the relaxation's first steps, and DFT finished it. No distortion of lower symmetry was looked for, except any that an order of spins or orbitals brings, so the crystal may be unstable against one.", "The hull is built from a list of measured and predicted phases of these elements, in the same method. Most of those were relaxed by a learned potential and then loosely by DFT, which in a few left the potential's cell as it was.", "The states at the Fermi level are averaged over about 0.1 eV.", "A label such as Ba1 counts that element's sites, in the structure's order.", "The formation energy is relative to bcc Ba, hcp Mg and α-Ga.", "Our list of phases has no other structure of this formula, so none was compared."], "caution": "Some of these results are doubtful; see the notes after them.", "structure": {"cell": {"a": 12.978, "c": 4.918}, "sites": [["Ba", "2a", 0, 0, 0], ["Ba", "8h", 0.2907, 0.3619, 0], ["Mg", "8h", 0.1028, 0.5656, 0], ["Ga", "8h", 0.0454, 0.2756, 0]], "relaxed_in": "r²SCAN", "before_relaxation": {"source": "a calculated one from the Alexandria database", "space_group": "I4/m", "cell": {"a": 13.054, "c": 4.928}, "sites": [["Ba", "2a", 0, 0, 0], ["Ba", "8h", 0.2909, 0.3616, 0], ["Mg", "8h", 0.103, 0.5673, 0], ["Ga", "8h", 0.0465, 0.2728, 0]]}}, "values": {"formation_energy_eV_per_atom": -0.303, "energy_above_hull_meV_per_atom": 46, "cohesive_energy_eV_per_atom": 2.49, "band_gap_eV": 0.0, "states_at_fermi_level_per_eV_per_atom": 0.72, "unenhanced_sommerfeld_coefficient_mJ_per_K2_per_mol_of_atoms": 1.7, "density_g_per_cm3": 4.26, "volume_Å3_per_atom": 31.86, "magnetic_order": "ferromagnetic", "kind_of_order_is_decided_in_this_method": false, "net_moment_μB_per_formula_unit": 1.27, "dimensions_of_bonding": 3, "is_polar": false, "nearest_neighbours_Å": {"Mg–Ga": 2.82, "Ba–Ga": 3.38}, "neighbours": {"Ba1": "4 Ga at 3.62 Å and 8 Ba at 4.08 Å [distorted cuboctahedron]", "Ba2": "5 Ga (1 at 3.38, 2 at 3.53 and 2 at 3.71 Å), 4 Mg (1 at 3.60 and 3 at 3.85 Å) and 4 Ba (2 at 3.95 and 2 at 4.08 Å)", "Mg": "3 Ga (1 at 2.82 and 2 at 2.93 Å), 5 Mg (1 at 3.16 and 4 at 3.32 Å) and 4 Ba (1 at 3.60 and 3 at 3.85 Å) [1 more Ga at 3.84 Å]", "Ga": "3 Mg (1 at 2.82 and 2 at 2.93 Å) and 6 Ba at 3.38 to 3.71 Å"}, "lowest_mixture_of_other_formulas": [{"formula": "BaMgGa", "space_group": "P4/nmm", "share_of_atoms": 0.692, "formation_energy_eV_per_atom": -0.372, "structure_is_from": "OQMD"}, {"formula": "Ba2MgGa", "space_group": "Cmcm", "share_of_atoms": 0.308, "formation_energy_eV_per_atom": -0.299, "structure_is_from": "Alexandria"}], "energy_above_that_mixture_meV_per_atom": 46}, "notes_on_the_results": {"notes": ["The magnetic order is undecided, since a rougher run with opposed spins, which are slight within the atomic spheres, ended near or below parallel spins and wasn't followed up. DFT often gives a metal weak moments that the real one lacks, so this one's may not be real."]}, "run_times": {"relaxation_and_ground_state": ["The learned potential PET-MAD, first guess at the structure, which DFT may not use (13 atoms): 11 s on 4 vCPUs (AMD EPYC).", "r²SCAN single point, 5 runs (13 atoms): from 17 s (81 k-points, light settings) to 62 s (24 k-points, spin-polarised) on 4 vCPUs (Intel Xeon), summing to 4.0 min.", "r²SCAN single point, 8 runs: from 10 s (13 atoms, 320 k-points) to 61 s (13 atoms, 81 k-points, spin-polarised, light settings) on 16 vCPUs, summing to 4.8 min.", "r²SCAN relaxation, 2 runs (13 atoms): 22 s (320 k-points, 3 steps) and 41 s (96 k-points, spin-polarised, 5 steps) on 16 vCPUs (Intel Xeon).", "r²SCAN single point with band energies (13 atoms, 320 k-points, bands at 101 k-points, spin-polarised): 73 s on 16 vCPUs (Intel Xeon).", "Together these used 2.2 vCPU-hours."]}}